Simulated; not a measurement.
{"formula": "Ca11Al14O32", "space_group": "C2", "property": "point defect", "of": {"defect": "La on Ca's site", "site": ["Ca", "4c", 0.1338, 0.3558, 0.3882]}, "method": {"name": "r²SCAN supercell at one k-point, searched from several starting structures in PBEsol, corrected for its size, and set against HSE06's band edges", "program": "VASP 6.6.1, with our DFT code for the band edges and the permittivity, and pydefect 0.10.1 for the correction", "known_error": "Twenty donors' levels were 0.15 eV from measured ones on average, but the seven deeper than 0.1 eV were 0.4 off and the worst 1.4; formation energies were 0.5 eV off for Schottky and Frenkel pairs, nearly all in halides, and a like calculation of neutral oxygen vacancies was 0.8 eV off."}, "notes": ["The remaining notes are on the crystal's structure and ground state.", "The gap in r²SCAN is typically 20 to 30% too narrow, by our tests."], "caution": "Some of these results are doubtful; see the notes after them.", "values": {"host_band_gap_eV": 4.9, "stable_charges": [1, 0], "further_charges_may_be_stable": true, "transition_levels": [{"charges": "+1/0", "above_valence_band_eV": null, "below_conduction_band_eV": null}], "formation_energy_with_fermi_level_at_valence_band_top_eV": {"+1": -3.65, "0": null}, "formation_energy_with_fermi_level_in_mid_gap_eV": -1.2, "growth_for_these_energies": {"favours_the_defect": "most", "chemical_potentials_from_elements_at_0_K_eV": {"La": -1.45, "Ca": -1.0}, "in_equilibrium_with": ["the phases into which the crystal would decompose, in its place", "solid CaAl₂O₄ from the Materials Project", "solid LaAl₃ from the Materials Project", "solid LaAlO₃ from the Materials Project"]}, "unpaired_electrons": {"+1": 0, "0": 1}}, "structure": {"cell": {"a": 16.972, "b": 11.986, "c": 11.945, "beta": 134.74}, "sites": [["Ca", "2a", 0, 0, 0], ["Ca", "2a", 0, 0.4742, 0], ["Ca", "2b", 0, 0.7275, 0.5], ["Ca", "4c", 0.1124, 0.8637, 0.8609], ["Ca", "4c", 0.1338, 0.3558, 0.3882], ["Ca", "4c", 0.2477, 0.1111, 0.6321], ["Ca", "4c", 0.2499, 0.6098, 0.8871], ["Al", "2a", 0, 0.7359, 0], ["Al", "2b", 0, 0.9886, 0.5], ["Al", "4c", 0.017, 0.5936, 0.2498], ["Al", "4c", 0.0176, 0.1269, 0.2868], ["Al", "4c", 0.1255, 0.3592, 0.8735], ["Al", "4c", 0.2263, 0.8772, 0.2124], ["Al", "4c", 0.2325, 0.8434, 0.7496], ["Al", "4c", 0.2492, 0.6098, 0.6251], ["O", "4c", 0.0325, 0.2602, 0.7382], ["O", "4c", 0.0434, 0.4652, 0.8492], ["O", "4c", 0.0556, 0.6449, 0.1548], ["O", "4c", 0.0622, 0.0582, 0.4525], ["O", "4c", 0.0644, 0.6787, 0.748], ["O", "4c", 0.0683, 0.0458, 0.8844], ["O", "4c", 0.0948, 0.8274, 0.034], ["O", "4c", 0.1008, 0.8968, 0.6555], ["O", "4c", 0.1475, 0.5534, 0.436], ["O", "4c", 0.1497, 0.1633, 0.3613], ["O", "4c", 0.1805, 0.4235, 0.2456], ["O", "4c", 0.1918, 0.0145, 0.2232], ["O", "4c", 0.1926, 0.7106, 0.6571], ["O", "4c", 0.2148, 0.4128, 0.8607], ["O", "4c", 0.2174, 0.3052, 0.0659], ["O", "4c", 0.2189, 0.2957, 0.6302]], "relaxed_in": "r²SCAN", "starting_structure": "a calculated one from the Materials Project"}, "ground_state": {"method": "r²SCAN", "program": "our DFT code", "energy_above_hull_meV_per_atom": 14, "magnetic_order": "none"}, "notes_on_the_results": {"notes": ["Charges from +1 to −1 were calculated, in a supercell of 57 atoms whose images lie 10.4 Å apart. There, at one mean-value k-point, away from Γ, VASP relaxed ten defect structures with PBEsol, and then, with r²SCAN, the best at each charge that the defect held. A relaxation stops, often at its first step in the second functional, once it is predicted to gain under 4 meV more in the first or 8 meV in the second, and that gain is counted. One that runs out of steps may have up to 50 meV left. The size correction (after Kumagai and Oba) uses a static permittivity of 5.8 to 6.3 by axis. Of three sites it is on the one that is lowest at a charge of +1, by 0.26 and 0.29 eV in PBEsol. Its other charges were started only there, and on another site its levels may differ. Of the seven sites that Ca has, only three were calculated.", "Aligned by the mean electrostatic potential, HSE06's valence-band top lies 0.75 eV below r²SCAN's, and its conduction-band bottom 0.33 eV above r²SCAN's, whose gap is 3.82 eV with the supercell's settings. Unless it is said below, a deep level stays put while those edges move, so its depth changes by that edge's shift.", "It isn't known whether the defect can turn negative.", "At a charge of +1, it has 6 O at 2.25 to 2.62 Å, where Ca had 6 O at 2.26 to 2.61 Å. At a charge of 0 the defect has the localised electron. 80% of its orbital is on one La. The La's 6 bonds to O, of 2.25 to 2.62 Å, lengthen by between 0.10 and 0.18 Å.", "These energies put the crystal 14 meV per atom above its competing phases of other formulas, which is within the functional's error, so it is taken as level with them, which narrows the chemical potentials' range or fixes them.", "The following capture's numbers are only for information, and aren't settled, since the energy of one of its two charges isn't. At a charge of 0 the defect can capture a hole from the valence-band top, which frees 4.70 eV. The atoms then move, by 1.6 amu^½ Å in mass-weighted distance, and give 1.15 eV to phonons, so the emission peaks at 3.54 eV. Of that relaxation, 0.45 eV is the correction for the cell's size, mostly for the ions' polarisation beyond it. The motion and its forces are only those within the cell. By the forces that set off that motion, the phonons' mean energy is 75 meV, and so the Huang–Rhys factor is 15. That makes the band 0.69 eV wide at half its height in the cold, and 0.73 eV at 300 K. The two states' parabolas cross 2.7 eV up, which is the classical barrier to capture without light. Any error in HSE06's gap passes into these energies.", "Where La has a partly filled d or f shell, its levels are less sure, since r²SCAN misplaces such a shell. At a charge of −1 the extra electrons spread widely from each of the search's usual starting structures that settled in PBEsol, whose conduction band lies too low. So four distorted starting structures were relaxed again at a k-point where that band lies 0.68 eV higher. None gave a settled structure with those electrons localised in the gap. A DX centre isn't ruled out.", "At a charge of 0 the electron settles on La, whose empty 4f levels r²SCAN puts too low, so that charge's energy and levels aren't settled.", "These numbers aren't settled, and are only for information. With the Fermi level at the valence-band top, the formation energy came out at 1.05 eV at a charge of 0. A localised carrier's energy is from an orbital of the distorted cell without it, and moves with its band edge from r²SCAN to HSE06. Counted from the valence-band top, the runs put the level (+1/0) at 4.70 eV.", "O₂ is taken as no richer than at 1000 K and 1 bar, and all else is at 0 K. With the Fermi level less than 3.65 eV above the valence-band top its energy is below zero, so it would form until it had pushed the Fermi level back.", "Only the nearest neighbours are listed, so longer bonds may be left out. HSE06 often makes so wide a gap too narrow, by a few tenths of an eV or, in the widest, by over 2 eV, so levels may lie further from one edge or both than is given, and one just inside the true gap may be missed. The edges' error also passes into the formation energies of charged states, and of those with a shallow or localised carrier."]}, "run_times": {"this_property": ["Our DFT code, r²SCAN single point (57 atoms, 16 k-points): 16 s on 16 vCPUs (AMD EPYC).", "Our DFT code, HSE06 single point (57 atoms, 2×2×2 k-mesh): 3.5 min on 32 vCPUs (AMD EPYC).", "Our DFT code, r²SCAN single point with band energies (57 atoms, 3×3×3 k-mesh, bands at 4 k-points): 28 s on 16 vCPUs (AMD EPYC).", "Our DFT code, r²SCAN DFPT Γ-point phonons, permittivity and Born charges with their ground state (57 atoms, 16 k-points, further k-points of its own for the field's response): 6.4 min on 16 vCPUs (AMD EPYC).", "pydefect, finite-size charge corrections, 13 runs: 1 to 2 s each on 4 vCPUs (AMD EPYC), summing to 24 s.", "Its runs, timed or not, include those on the perfect crystal, and any on an element, but not those behind its hull of competing phases."]}}